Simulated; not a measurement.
{"material": "amorphous SiO₂/largely crystalline HfO₂ with an oxide layer of 75% Ti and 25% Bi", "family": "dipole layers between amorphous silica and largely crystalline hafnia", "design": {"dopant": "Ti", "codopant": "Bi", "share": 25}, "added_cations_1e14_per_cm2": {"Bi": 1.81, "Ti": 5.44}, "method": "Learned potentials made this structure. NEP89 quenched the two films, and PET-MAD relaxed them, and then, with every mass set to 25 u, melted the middle of the stack at 5000 K, held it at 3200 K for 4.5 ps, cooled it to 1400 K in 9 ps and then to 100 K, and relaxed it. r²SCAN at 500 eV (PAW, Γ point, dipole correction) then relaxed it for up to 12 steps, towards 0.12 eV/Å. Atoms tagged 0 stayed where the potentials put them, and those tagged 2 moved as one body. The undoped stacks' and crystalline oxides' values were calculated beforehand in the DFT code, with the same PAW files. A threshold shift is the vacuum step of a blank, which is the same stack with a layer of HfO₂, less this stack's.", "check_against_measurements": "This method missed its check: for six elements, differences between mean shifts were 0.32 V off, where 0.25 was allowed and predicting no change gives 0.44. That supports a large change's direction, and not its size. The other quantities are unchecked. No measured shift was compared for Bi. Measured with Ti alone, in other stacks: about +0.25 V for 1 nm of its oxide (Maeng et al., Applied Physics Letters 96, 082905, 2010).", "limits": "There is no silicon channel, gate metal or fixed charge, and the layer was put at the interface by hand. The potentials have no explicit long-range electrostatics. PET-MAD's energies favour large dipoles more than r²SCAN's do, so it probably exaggerates differences between layers. The slab's free faces can set its gap. The melt's height is fixed by an assumed volume for each oxide, which the added thickness mostly repeats.", "note": "This is one small glass. Its step scatters from glass to glass by 0.6 to 1.2 V, depending on the layer, so only the mean of many is a prediction. A state's shares are as the DFT code divides it among the atoms, and another division would give other shares.", "zero_of_the_shifts": "The blank only adds HfO₂ to HfO₂, which should shift nothing, yet its vacuum step lies 0.26 ± 0.05 V from that of the stack with no layer, for an unknown cause. So the zero of these shifts is unsure by about that much, and those from the blank were mostly more negative than the measured ones.", "threshold_shift_of_all_cells_V": {"mean": -0.28, "standard_error": 0.057, "cells": 126, "mean_from_the_stack_with_no_layer": -0.018}, "r2SCAN": {"vacuum_step_hafnia_less_silica_eV": -1.819, "slab_gap_eV": 2.822, "highest_filled_state_shares": {"O": 0.94, "Si": 0.0, "Hf": 0.04, "Bi": 0.01, "Ti": 0.01}, "lowest_empty_state_shares": {"O": 0.22, "Si": 0.01, "Hf": 0.0, "Bi": 0.0, "Ti": 0.76}, "threshold_shift_V": -0.125, "largest_force_left_eV_per_angstrom": 0.075, "dopants": {"Bi": {"effective_coordination_number": 3.32, "oxygen_bond_angstrom": 2.171, "share_of_its_oxygens_on_Si": 0.71, "share_of_its_oxygens_on_Hf": 0.29}, "Ti": {"effective_coordination_number": 4.37, "oxygen_bond_angstrom": 1.88, "share_of_its_oxygens_on_Si": 0.46, "share_of_its_oxygens_on_Hf": 0.46}}, "Si_O_Si_bridges": 40, "oxygens_on_one_Si": 16, "O_O_bonds": 0}, "structure_from_the_learned_potentials": {"cell_angstrom": [10.5, 10.5, 29.0], "elements": "O O O O O Si Si O Si Si Si Si O O O O O O Si O O O Si O Si Si O Si Si O O O O O O Si O O O O Si O O O O Si Si Si O O O Si Si Si O O O O O O O Si O O O Si O O Si Si O O Hf Hf O Hf Hf O Hf O O O O O Hf O O O O Hf O O Hf Hf Hf Hf Hf O Hf O O Hf Hf O O O O O O O O Hf O O Hf O Hf O O O O O Hf O O Hf O O O O O Hf O O O O Hf O Hf O O O Hf O O O Bi Ti O Ti O O Ti Bi O O O Ti O O Ti O O Ti O O O", "tags": "11100010101011010011110001001100010111001110101101010011110111000111000021212112221112111112212111112221211122222222222121111112212221112112122211111111111111111111111", "positions_angstrom": [[6.959, 0.662, 9.143], [1.124, 7.937, 9.511], [8.908, 10.245, 10.572], [3.056, 2.138, 5.224], [9.836, 2.84, 7.517], [6.588, 8.017, 8.474], [4.901, 7.128, 16.424], [6.633, 6.939, 7.27], [2.721, 8.214, 9.281], [5.746, 5.693, 6.782], [7.176, 4.651, 12.74], [9.728, 3.36, 5.963], [10.269, 1.521, 11.956], [4.475, 1.661, 13.217], [7.892, 8.933, 8.319], [2.517, 1.828, 11.37], [4.562, 0.267, 6.392], [6.863, 2.815, 7.457], [7.899, 6.946, 10.775], [3.2, 3.735, 14.067], [7.444, 1.672, 11.449], [6.58, 7.477, 9.997], [1.737, 2.535, 6.058], [1.404, 1.349, 7.134], [3.181, 6.99, 6.637], [0.182, 6.608, 9.716], [0.522, 5.616, 8.466], [4.098, 9.515, 7.258], [8.799, 0.805, 11.82], [3.021, 10.084, 12.427], [2.936, 9.624, 8.41], [5.341, 8.984, 8.147], [10.031, 4.957, 6.088], [0.779, 3.734, 11.369], [1.696, 6.51, 6.236], [0.977, 2.192, 11.058], [3.522, 8.197, 10.694], [2.515, 7.605, 13.051], [3.284, 7.019, 8.272], [5.412, 4.876, 8.143], [3.727, 0.942, 11.966], [0.623, 1.729, 9.573], [7.469, 5.517, 11.408], [1.871, 3.975, 6.826], [5.739, 3.895, 12.683], [6.883, 3.196, 5.862], [9.248, 7.795, 13.393], [4.701, 3.184, 13.774], [3.531, 8.483, 6.135], [9.947, 6.36, 13.63], [0.426, 2.668, 5.102], [3.6, 8.552, 12.308], [5.512, 3.273, 8.257], [0.095, 1.511, 8.089], [9.062, 6.861, 9.647], [8.411, 7.894, 12.002], [0.328, 6.108, 11.239], [10.369, 8.939, 13.668], [6.562, 4.777, 5.733], [4.955, 0.653, 10.926], [8.627, 0.632, 13.456], [8.332, 10.303, 9.013], [9.449, 0.382, 7.992], [4.343, 6.039, 6.057], [8.344, 2.953, 5.255], [6.248, 1.446, 10.358], [5.659, 2.846, 9.796], [5.06, 8.577, 13.009], [0.892, 5.282, 6.928], [4.426, 1.811, 6.015], [4.299, 2.592, 7.438], [5.72, 2.302, 5.167], [7.394, 1.725, 23.468], [0.365, 2.612, 19.689], [2.142, 0.581, 23.887], [0.603, 8.142, 19.748], [3.894, 1.732, 23.467], [3.778, 9.923, 18.239], [9.161, 0.007, 18.393], [2.139, 5.835, 23.895], [0.391, 2.985, 21.889], [9.142, 8.275, 23.837], [2.328, 6.975, 19.307], [2.411, 1.968, 16.391], [4.031, 2.826, 19.639], [5.646, 0.581, 23.891], [3.873, 4.604, 18.515], [5.89, 5.787, 16.553], [2.333, 1.691, 19.338], [7.446, 2.669, 19.808], [0.192, 1.359, 18.043], [0.389, 5.51, 22.081], [3.889, 6.985, 23.465], [1.994, 0.45, 17.638], [9.142, 9.642, 22.358], [5.743, 5.487, 18.737], [7.222, 8.105, 19.832], [5.744, 4.098, 20.251], [6.561, 2.466, 16.577], [9.157, 9.058, 20.108], [9.139, 5.833, 23.898], [0.391, 1.728, 23.468], [5.643, 9.646, 22.362], [6.032, 0.487, 16.242], [5.641, 5.837, 23.894], [2.186, 9.316, 20.319], [5.678, 1.525, 20.071], [1.966, 4.099, 20.167], [7.394, 0.26, 22.07], [5.641, 3.023, 23.842], [9.142, 3.02, 23.85], [2.141, 9.649, 22.359], [2.138, 8.276, 23.831], [0.391, 8.236, 21.878], [7.392, 6.982, 23.467], [0.391, 0.263, 22.072], [9.141, 4.392, 22.376], [7.401, 2.983, 21.889], [5.638, 8.277, 23.837], [10.443, 6.42, 18.787], [3.892, 8.237, 21.879], [9.046, 4.114, 20.147], [1.862, 5.188, 18.426], [0.135, 3.985, 18.206], [1.904, 4.774, 16.413], [5.682, 0.236, 18.397], [7.701, 6.385, 18.95], [7.396, 8.232, 21.881], [3.89, 5.509, 22.082], [3.587, 7.092, 15.588], [3.895, 0.263, 22.075], [5.642, 4.397, 22.373], [2.143, 3.022, 23.842], [0.522, 9.41, 18.272], [9.166, 1.454, 20.044], [7.227, 3.938, 18.116], [0.39, 6.984, 23.464], [5.516, 6.888, 20.189], [3.887, 8.284, 19.706], [9.14, 0.576, 23.888], [7.543, 1.387, 18.154], [7.393, 5.509, 22.081], [2.139, 4.396, 22.371], [3.893, 2.985, 21.886], [4.675, 7.346, 17.998], [6.082, 8.073, 15.831], [6.398, 9.676, 14.427], [9.117, 5.189, 18.366], [5.601, 9.431, 20.175], [10.414, 10.29, 15.033], [8.309, 2.685, 15.466], [8.147, 8.024, 14.588], [10.356, 4.829, 12.528], [1.661, 7.509, 14.906], [0.364, 3.889, 14.078], [4.925, 2.18, 17.875], [5.504, 3.2, 15.141], [7.465, 6.485, 15.566], [8.744, 5.761, 16.578], [0.358, 1.577, 14.834], [1.881, 3.333, 15.317], [8.634, 3.82, 12.809], [1.5, 9.704, 15.79], [9.399, 2.475, 14.146], [9.239, 10.203, 16.328], [7.161, 5.548, 14.082], [7.312, 9.375, 18.294]]}, "structure_after_r2SCAN": {"cell_angstrom": [10.5, 10.5, 29.0], "elements": "O O O O O Si Si O Si Si Si Si O O O O O O Si O O O Si O Si Si O Si Si O O O O O O Si O O O O Si O O O O Si Si Si O O O Si Si Si O O O O O O O Si O O O Si O O Si Si O O Hf Hf O Hf Hf O Hf O O O O O Hf O O O O Hf O O Hf Hf Hf Hf Hf O Hf O O Hf Hf O O O O O O O O Hf O O Hf O Hf O O O O O Hf O O Hf O O O O O Hf O O O O Hf O Hf O O O Hf O O O Bi Ti O Ti O O Ti Bi O O O Ti O O Ti O O Ti O O O", "tags": "11100010101011010011110001001100010111001110101101010011110111000111000021212112221112111112212111112221211122222222222121111112212221112112122211111111111111111111111", "positions_angstrom": [[6.962, 0.659, 9.112], [1.101, 7.948, 9.493], [8.913, 10.196, 10.542], [3.056, 2.138, 5.224], [9.836, 2.84, 7.517], [6.588, 8.017, 8.474], [4.959, 6.845, 16.27], [6.633, 6.939, 7.27], [2.701, 8.206, 9.261], [5.746, 5.693, 6.782], [7.195, 4.518, 12.596], [9.728, 3.36, 5.963], [10.211, 1.56, 11.897], [4.547, 1.485, 13.145], [7.892, 8.933, 8.319], [2.482, 1.728, 11.438], [4.562, 0.267, 6.392], [6.863, 2.815, 7.457], [7.883, 6.866, 10.722], [3.263, 3.56, 13.954], [7.372, 1.555, 11.461], [6.568, 7.461, 9.99], [1.737, 2.535, 6.058], [1.404, 1.349, 7.134], [3.181, 6.99, 6.637], [0.163, 6.619, 9.686], [0.522, 5.616, 8.466], [4.098, 9.515, 7.258], [8.777, 0.752, 11.772], [3.022, 9.954, 12.413], [2.936, 9.624, 8.41], [5.341, 8.984, 8.147], [10.031, 4.957, 6.088], [0.843, 3.723, 11.231], [1.696, 6.51, 6.236], [0.989, 2.157, 11.031], [3.508, 8.119, 10.657], [2.504, 7.447, 12.999], [3.284, 7.019, 8.272], [5.412, 4.876, 8.143], [3.717, 0.807, 11.926], [0.656, 1.655, 9.561], [7.468, 5.393, 11.262], [1.871, 3.975, 6.826], [5.767, 3.749, 12.565], [6.883, 3.196, 5.862], [9.287, 7.635, 13.337], [4.766, 3.016, 13.669], [3.531, 8.483, 6.135], [9.983, 6.203, 13.602], [0.426, 2.668, 5.102], [3.579, 8.416, 12.27], [5.512, 3.273, 8.257], [0.095, 1.511, 8.089], [9.046, 6.863, 9.596], [8.367, 7.756, 12.002], [0.28, 6.09, 11.201], [10.403, 8.794, 13.512], [6.562, 4.777, 5.733], [4.889, 0.57, 10.81], [8.686, 0.517, 13.394], [8.329, 10.299, 8.991], [9.449, 0.382, 7.992], [4.343, 6.039, 6.057], [8.344, 2.953, 5.255], [6.201, 1.391, 10.325], [5.649, 2.816, 9.791], [5.042, 8.405, 12.944], [0.892, 5.282, 6.928], [4.426, 1.811, 6.015], [4.299, 2.592, 7.438], [5.72, 2.302, 5.167], [7.421, 1.311, 23.28], [0.392, 2.264, 19.508], [2.168, 0.168, 23.699], [0.628, 7.792, 19.543], [3.92, 1.318, 23.28], [3.808, 9.604, 18.055], [9.202, -0.335, 18.22], [2.165, 5.421, 23.707], [0.418, 2.571, 21.701], [9.168, 7.861, 23.649], [2.368, 6.668, 19.026], [2.46, 1.741, 16.252], [4.077, 2.476, 19.448], [5.673, 0.167, 23.703], [3.904, 4.272, 18.348], [5.948, 5.512, 16.394], [2.371, 1.357, 19.175], [7.476, 2.301, 19.628], [0.243, 1.021, 17.875], [0.416, 5.096, 21.893], [3.916, 6.571, 23.277], [2.042, 0.16, 17.448], [9.169, 9.229, 22.17], [5.774, 5.153, 18.569], [7.252, 7.747, 19.641], [5.783, 3.728, 20.064], [6.616, 2.178, 16.423], [9.188, 8.689, 19.926], [9.166, 5.419, 23.71], [0.418, 1.314, 23.28], [5.67, 9.232, 22.174], [6.063, 0.198, 16.051], [5.668, 5.423, 23.706], [2.207, 8.949, 20.132], [5.713, 1.15, 19.883], [1.983, 3.748, 19.991], [7.421, -0.154, 21.882], [5.668, 2.61, 23.654], [9.169, 2.606, 23.662], [2.167, 9.235, 22.171], [2.165, 7.862, 23.643], [0.417, 7.822, 21.69], [7.419, 6.568, 23.279], [0.417, -0.151, 21.884], [9.168, 3.978, 22.188], [7.428, 2.569, 21.701], [5.664, 7.864, 23.649], [10.481, 6.043, 18.651], [3.919, 7.823, 21.691], [9.084, 3.722, 19.966], [1.889, 4.855, 18.264], [0.161, 3.631, 18.01], [1.919, 4.54, 16.253], [5.723, -0.119, 18.199], [7.744, 6.021, 18.807], [7.423, 7.818, 21.693], [3.917, 5.096, 21.894], [3.604, 6.825, 15.5], [3.922, -0.151, 21.887], [5.668, 3.984, 22.185], [2.17, 2.609, 23.654], [0.541, 9.056, 18.066], [9.2, 1.073, 19.859], [7.268, 3.603, 17.941], [0.416, 6.57, 23.276], [5.544, 6.519, 20.032], [3.915, 7.946, 19.524], [9.167, 0.162, 23.7], [7.58, 1.044, 17.972], [7.42, 5.095, 21.893], [2.165, 3.982, 22.183], [3.92, 2.571, 21.698], [4.8, 7.076, 17.85], [6.108, 7.803, 15.65], [6.456, 9.434, 14.28], [9.147, 4.826, 18.178], [5.639, 9.068, 19.981], [10.468, 10.137, 14.86], [8.378, 2.496, 15.366], [8.255, 7.84, 14.59], [10.386, 4.734, 12.432], [1.686, 7.321, 14.862], [0.414, 3.738, 13.945], [4.973, 1.851, 17.703], [5.595, 3.014, 15.02], [7.527, 6.265, 15.448], [8.789, 5.454, 16.427], [0.431, 1.431, 14.695], [1.93, 3.1, 15.169], [8.659, 3.712, 12.692], [1.566, 9.538, 15.62], [9.467, 2.349, 14.037], [9.291, 10.0, 16.134], [7.167, 5.445, 13.914], [7.364, 9.023, 18.097]]}, "run_times": ["melt and quench of 2 cells with the learned potential PET-MAD, 64 runs (167 atoms): 2,158 to 6,281 s each on 4 vCPUs (AMD EPYC, Intel Xeon).", "r²SCAN relaxation, 128 runs (167 atoms): 103 to 1,185 s each on 16 vCPUs (AMD EPYC, Intel Xeon).", "HSE06 single point, 4 runs (167 atoms): 488 to 725 s each on 16 vCPUs (AMD EPYC, Intel Xeon)."]}